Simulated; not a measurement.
{"formula": "RbCeRuH6", "space_group": "F-43m", "property": "effective masses", "method": {"name": "r²SCAN without spin–orbit coupling or phonons, as the bare bands' conductivity masses, averaged over each edge's carriers at 300 K", "program": "The DFT code and BoltzTraP2 26.3.1"}, "notes": ["The distance to the next band is the least at one k-point, among the states within 0.1 eV of the edge.", "A density-of-states mass is that of one band with both spins which would hold as many carriers.", "The moments are held in their order, which a real crystal may have lost at 300 K. Another order, even of nearly the same energy, can halve or double a heavy mass.", "Values are capped at 50 mₑ. A heavier mass is only rough, and the interpolation's noise can make it far too light.", "The remaining notes are on the crystal's structure and ground state.", "r²SCAN leaves the 4f electron of trivalent Ce at the Fermi level, which can make an insulator a metal. A partly filled 4f shell has several states in r²SCAN, and a calculation can end in one that is up to 0.1 eV per atom above the lowest.", "r²SCAN can choose the wrong magnetic order, or give one to a crystal that really has none."], "caution": "Some of these results are doubtful; see the notes after them.", "values": {"electron_mass_mₑ": "over 50", "electron_density_of_states_mass_mₑ": "over 50", "conduction_bottom_at": "X", "distance_to_the_next_conduction_band_of_its_spin_eV": 0.0, "distance_to_the_conduction_bottom_of_the_other_spin_eV": 0.73, "hole_mass_mₑ": 38, "hole_density_of_states_mass_mₑ": 26, "effective_density_of_valence_states_at_300_K_per_cm3": 3.4e+21, "valence_top_at": "W", "distance_to_the_next_valence_band_of_its_spin_eV": 0.41, "distance_to_the_valence_top_of_the_other_spin_eV": 0.49}, "structure": {"cell": {"a": 7.646}, "sites": [["Rb", "4a", 0, 0, 0], ["Ce", "4b", 0.5, 0.5, 0.5], ["Ru", "4c", 0.25, 0.25, 0.25], ["H", "24g", 0.0252, 0.25, 0.25]], "relaxed_in": "r²SCAN", "starting_structure": "a calculated one, made by putting other elements into a structure from the Materials Project or the Crystallography Open Database and relaxing it with the learned potential PET-OMat"}, "ground_state": {"method": "r²SCAN", "program": "dft", "energy_above_hull_meV_per_atom": 24, "magnetic_order": "ferromagnetic", "kind_of_order_is_decided_in_this_method": false}, "notes_on_the_results": {"notes": ["Electrons, whose edge lies at X: 100 mₑ in all directions. Their density-of-states mass, that of one band with both spins which would hold as many carriers as all their valleys do, is 52 mₑ. At the edge's own wavevector, the next band of its spin lies 0.07 eV higher. Among the states within 0.1 eV of the edge, that vertical distance falls to zero. The other spin's edge lies about 0.73 eV higher.", "HSE06 puts the valence top at Γ, so the holes' masses may differ from these.", "The gap of these bands, 0.89 eV, is well under HSE06's, 3.19, so their edges may be other states than the real ones, or have other shapes.", "The conduction band may be cerium's 4f, which r²SCAN misplaces.", "The remaining notes are on the crystal's structure and ground state.", "The magnetic order is undecided, since the lowest states are too close to rank with confidence.", "Beside the open 4f shell of trivalent Ce, the gap in r²SCAN usually opens at the 4f levels, and one of this size was typically a third of HSE06's in our tests."], "on_the_method": {"known_error": "We have no test on magnets or on bands as narrow as its electrons' and holes', whose masses depend strongly on the functional, and whose real carriers often hop as small polarons."}}, "run_times": {"this_property": ["r²SCAN single point with band energies, 3 runs (9 atoms, 8×8×8 k-mesh, spin-polarised): from 15 s (bands at 42 k-points) to 19 s (bands at 29 k-points) on 4 vCPUs (Intel Xeon), summing to 51 s.", "r²SCAN single point with band energies, 2 runs (9 atoms, 8×8×8 k-mesh, bands at 320 k-points, spin-polarised): 17 to 22 s each on 16 vCPUs (AMD EPYC).", "BoltzTraP2, band interpolation and Boltzmann transport (9 atoms, 10 bands, 31 irreducible k-points): 8 s on 4 vCPUs (AMD EPYC).", "Together these used 14 vCPU-minutes."]}}